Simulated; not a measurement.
{"formula": "Mo2Ga", "space_group": "I4/mmm", "property": "plasma frequency and Fermi velocity", "method": {"name": "r²SCAN", "program": "The DFT code and BoltzTraP2 26.3.1", "known_error": "In our tests on 28 metals, its plasma frequencies missed the measured ones by 13% in the median and were mostly too high, most of all in the magnets Fe and FeSn, at 1.7 and 2.6 times the measured."}, "notes": ["BoltzTraP2 interpolated the bands from 387 irreducible k-points. The sums over the Fermi surface are at 300 K, without spin–orbit coupling. The plasma frequency is Drude's, unscreened. All electrons are taken to have one mean free path λ, which isn't calculated. Correlations that make electrons heavier are left out."], "structure": {"cell": {"a": 3.248, "c": 8.687}, "sites": [["Mo", "4e", 0, 0, 0.3267], ["Ga", "2a", 0, 0, 0]], "relaxed_in": "r²SCAN", "starting_structure": "a calculated one from the Alexandria database"}, "values": {"plasma_frequency_eV": 5.1, "rms_fermi_velocity_1e5_m_per_s": 4.29, "resistivity_times_mean_free_path_1e-16_ohm_m2": 9.28, "lowest_plasma_frequency_eV": 4.84, "highest_plasma_frequency_eV": 5.58, "resistivity_times_mean_free_path_along_best_axis_1e-16_ohm_m2": 8.35, "resistivity_times_mean_free_path_along_worst_axis_1e-16_ohm_m2": 9.83}, "ground_state": {"method": "r²SCAN", "program": "dft", "energy_above_hull_meV_per_atom": 102, "magnetic_order": "none"}, "notes_on_the_results": {"notes": ["The plasma frequency is 4.84 eV in the ab plane and 5.58 along c, with a root mean square of 5.10. On their own k-mesh, these sums have 0.83 states per eV and atom at the Fermi level.", "The resistivity times λ is 9.83 × 10⁻¹⁶ Ω m² in the ab plane and 8.35 along c, with a harmonic mean of 9.28."]}, "run_times": {"this_property": ["r²SCAN single point with band energies, 3 runs (3 atoms, 972 k-points): from 9 s (bands at 153 k-points) to 10 s (bands at 320 k-points) on 4 vCPUs (Intel Xeon), summing to 28 s.", "BoltzTraP2, band interpolation and Boltzmann transport, 2 runs (3 atoms, 4 bands): 7 s (387 irreducible k-points) and 8 s (153 irreducible k-points) on 4 vCPUs (AMD EPYC).", "Together these used 2.9 vCPU-minutes."]}}